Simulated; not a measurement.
{"formula": "CaAc2CoO6", "space_group": "P2_1/c", "property": "refractive index and optical absorption", "method": {"name": "r²SCAN+U by independent particles, moved to HSE06's gap, without excitons, local fields, phonons or spin–orbit coupling", "program": "dft", "known_error": "We have no test on magnets, and in our tests on 54 other crystals with direct gaps over 1.2 eV, it missed the refractive index measured below the gap by 3% on average."}, "notes": ["In a magnet one shift for all transitions is crude, and those within an ion's own shell, which colour many such crystals, are missing.", "The onsets share the error of HSE06's gap. In our tests on 44 magnetic insulators of 3d metals, HSE06 missed the measured gap, mostly an edge of absorption, by 0.7 eV on average, and was usually too wide.", "The remaining notes are on the crystal's structure and ground state.", "In our tests on oxides, the gap in r²SCAN with a U missed measured ones by 0.5 eV on average, and was about as often too wide as too narrow.", "r²SCAN+U can choose the wrong magnetic order, or give one to a crystal that really has none."], "caution": "The crystal's structure or ground state is in some doubt; see the notes after the results.", "values": {"refractive_index_at_long_wavelengths": 2.23, "electronic_permittivity": 4.98, "refractive_index_at_589_nm": 2.33, "refractive_index_at_589_nm_by_polarisation": {"along b": 2.32, "at 50° from c": 2.33, "at 15° from a": 2.35}, "birefringence_at_long_wavelengths": 0.025, "birefringence_at_589_nm": 0.033, "abbe_number": 14, "onset_of_direct_absorption_at_1_per_μm_eV": 3.24, "onset_above_band_gap_eV": 0.1, "onset_of_direct_absorption_at_10_per_μm_eV": 3.64, "direct_absorption_at_589_nm_per_μm": 0, "efficiency_of_an_ideal_solar_cell_0.5_μm_thick_by_direct_absorption_percent": 2.6}, "structure": {"cell": {"a": 5.777, "b": 5.703, "c": 9.876, "beta": 125}, "sites": [["Ca", "2a", 0, 0, 0], ["Co", "2d", 0.5, 0, 0.5], ["Ac", "4e", 0.2569, 0.02, 0.7518], ["O", "4e", 0.204, 0.0086, 0.272], ["O", "4e", 0.2887, 0.7093, 0.0365], ["O", "4e", 0.3321, 0.2459, 0.037]], "relaxed_in": "r²SCAN+U (U = 2.3 eV on Co)", "starting_structure": "a calculated one from the Alexandria database"}, "ground_state": {"method": "r²SCAN+U", "program": "dft", "energy_above_hull_meV_per_atom": 18, "magnetic_order": "antiferromagnetic", "kind_of_order_is_decided_in_this_method": false}, "notes_on_the_results": {"notes": ["Every transition is moved up by 1.10 eV, which makes the least direct gap 3.14 eV, as in HSE06. That is also its band gap.", "The transition across r²SCAN+U's least direct gap is forbidden or nearly so: its Kane energy 2|p|²/m is under 0.01 eV. The first transition at that point whose mean Kane energy is 1 eV or more lies 1.86 eV higher.", "Some polarisation reaches 1 per μm at 3.21 eV, and at 3.33 eV all of them do, a spread of 0.12 eV. The first polarisation lies at 4° from c and the last nearly perpendicular to the bc plane, 89° apart.", "Up to 10 eV, the mean ε₂, smoothed by 0.1 eV, has peaks of 4.4 at 4.1 eV, 5.0 at 6.2 eV, 3.3 at 7.1 eV and 6.5 at 9.0 eV.", "Sunlight (AM1.5G) offers 1.2 mA/cm² above the band gap of 3.14 eV, of which a film 500 nm thick on a mirror, with no reflection at its front, absorbs 1.0. With only the radiative loss of a perfect absorber with that gap, a film's efficiency would be 2.6%.", "The remaining notes are on the crystal's structure and ground state.", "The magnetic order is undecided, since the lowest states are too close to rank with confidence."]}, "run_times": {"this_property": ["HSE06 single point with band energies (40 atoms, 9 k-points, bands at 3 k-points, spin-polarised): 2.3 min on 32 vCPUs (Intel Xeon).", "r²SCAN+U single point with independent-particle optics, 2 runs (40 atoms, 80 k-points, spin-polarised): 6.9 min (1 k-point for the optics, 192 empty bands) and 2.4 h (252 empty bands, k·p interpolation between the k-points) on 16 vCPUs (Intel Xeon).", "Together these used 41 vCPU-hours."]}}